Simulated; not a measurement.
{"formula": "C3H12BN", "space_group": "P2_1/c", "property": "band gap under pressure", "method": {"name": "r²SCAN+rVV10, from cells of slightly less and more volume with the shape and atoms relaxed, at 0 K", "program": "dft", "known_error": "In our tests of r²SCAN on nine mostly stiff crystals without moments, the gap's dE/d ln V was on average 1.0 eV from the measured one and its dE/dP 7 meV per GPa, though a soft crystal's error per GPa can be many times that."}, "notes": ["Its molecules, chains or layers are only weakly bound to one another, so the modulus, and any slope per GPa, is rough.", "The remaining notes are on the crystal's structure and ground state.", "In a crystal of molecules, the gap in r²SCAN+rVV10 was typically 35 to 45% narrower than by G₀W₀ in our tests."], "caution": "Some of these results are doubtful; see the notes after them.", "values": {"gap_slope_with_pressure_meV_per_GPa": 187, "gap_slope_with_log_volume_eV": -1.73, "least_direct_gap_slope_with_log_volume_eV": -1.77, "hydrostatic_bulk_modulus_GPa": 9.2}, "structure": {"cell": {"a": 9.01, "b": 8.428, "c": 7.192, "beta": 99.56}, "sites": [["C", "4e", 0.0352, 0.1136, 0.298], ["C", "4e", 0.1555, 0.0015, 0.2494], ["C", "4e", 0.3052, 0.0861, 0.2608], ["H", "4e", 0.0221, 0.2162, 0.204], ["H", "4e", 0.0664, 0.158, 0.442], ["H", "4e", 0.0743, 0.5558, 0.2128], ["H", "4e", 0.122, 0.5475, 0.6073], ["H", "4e", 0.1697, 0.599, 0.8471], ["H", "4e", 0.2983, 0.1832, 0.1591], ["H", "4e", 0.3407, 0.1369, 0.4009], ["H", "4e", 0.3243, 0.0399, 0.802], ["H", "4e", 0.3749, 0.6112, 0.1038], ["H", "4e", 0.3971, 0.5681, 0.5903], ["H", "4e", 0.4261, 0.6682, 0.3763], ["H", "4e", 0.431, 0.6168, 0.8117], ["B", "4e", 0.412, 0.5594, 0.2622], ["N", "4e", 0.4267, 0.5214, 0.723]], "relaxed_in": "r²SCAN+rVV10", "starting_structure": "a measured one from the Crystallography Open Database"}, "ground_state": {"method": "r²SCAN+rVV10", "program": "dft", "energy_above_hull_meV_per_atom": 174, "band_gap_eV": 6.64, "magnetic_order": "none"}, "notes_on_the_results": {"notes": ["With 2% less and more volume (steps of 0.02 in ln V), and the shape and atoms relaxed, the pressure changes by +0.20 and −0.17 GPa, which is a bulk modulus of 9.2 GPa. Each 1% of volume changes a by 0.32%, b by 0.30% and c by 0.33%, and the angles too.", "The r²SCAN+rVV10 gap changes by +32 meV when squeezed and by −37 meV when stretched, so dE/d ln V is −1.73 eV and dE/dP is 187.4 meV per GPa.", "The least direct gap changes by +33 meV when squeezed and by −38 meV when stretched, so its dE/d ln V is −1.77 eV and its dE/dP is 192.1 meV per GPa.", "Its elastic constants didn't settle whether the structure is mechanically stable, and these results are for it with its symmetry kept.", "The remaining notes are on the crystal's structure and ground state.", "Its volume ends 7% smaller than in the measured structure from which it began. The calculation leaves out thermal and zero-point expansion."]}, "run_times": {"this_property": ["r²SCAN+rVV10 relaxation in a fixed cell, 9 runs (68 atoms, 72 k-points): from 13 s (1 step) to 69 s (8 steps) on 16 vCPUs, summing to 4.3 min.", "r²SCAN+rVV10 single point with band energies, 3 runs (68 atoms, 24 k-points, bands at 45 k-points): 9 to 16 s each on 16 vCPUs, summing to 37 s.", "Together these used 79 vCPU-minutes."]}}